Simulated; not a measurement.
{"formula": "BaEuAg2S2F2", "space_group": "P4mm", "property": "Mössbauer parameters", "of": {"nucleus": "151Eu"}, "method": {"name": "r²SCAN", "program": "dft", "known_error": "In our tests its isomer shifts missed 26 measured ones by 1.3 mm/s on average, of a range of 14."}, "notes": ["The parameters are for atoms at rest. Velocities are for the γ ray of 21.54 keV. The coupling is eQVzz, for the ground level's tabulated quadrupole moment Q of +903 mb (Stone, IAEA, INDC(NDS)-0833, 2021).", "The isomer shift is against EuF₃, from the density at the nucleus by a straight line that is fitted to the measured shifts of 26 sites. It spreads the shifts of Eu(II) about half as widely again as they are measured. For Eu(III) it has held only in oxides and a fluoride. Beside Cl and Br, r²SCAN left that ion partly divalent, and its shift 4 mm/s too low. We haven't compared this nucleus's calculated couplings with measured ones.", "Spin–orbit coupling is left out, which can move the gradients at and beside Eu. In our tests it moved some heavy elements' by next to nothing, and Bi's in Bi₂Se₃ by over half.", "The gradients are those of the magnetic state, whose order, uneven filling of the orbitals or slight distortion can give a site a gradient or an asymmetry that the structure's symmetry forbids.", "In a metal, Eu that is really trivalent or of intermediate valence can come out too nearly divalent, with a shift that is several mm/s too low.", "The remaining notes are on the crystal's structure and ground state.", "r²SCAN can make the volume of a compound of divalent Eu 5% too small.", "r²SCAN can choose the wrong magnetic order in a metal."], "caution": "The crystal's structure or ground state is in some doubt; see the notes after the results.", "structure": {"cell": {"a": 4.129, "c": 9.26}, "sites": [["Ag", "2c", 0.5, 0, 0], ["Ba", "1a", 0, 0, 0.347], ["Eu", "1b", 0.5, 0.5, 0.6735], ["S", "1a", 0, 0, 0.8143], ["S", "1b", 0.5, 0.5, 0.1889], ["F", "2c", 0.5, 0, 0.5241]], "relaxed_in": "r²SCAN", "starting_structure": "a calculated one from the Open Quantum Materials Database"}, "values": {"sites": {"Eu": {"isomer_shift_mm_per_s": -13.3, "quadrupole_coupling_mm_per_s": 8.82, "Vzz_1e21_V_per_m2": 7.02, "asymmetry": 0, "Vzz_axis": "along c"}}}, "ground_state": {"method": "r²SCAN", "program": "dft", "energy_above_hull_meV_per_atom": 38, "magnetic_order": "ferromagnetic", "kind_of_order_is_decided_in_this_method": false}, "notes_on_the_results": {"notes": ["No hyperfine field is given, since in our tests at Eu and Gd its contact part was 3 to 8 times the whole measured field.", "The remaining notes are on the crystal's structure and ground state.", "The magnetic order is undecided, since the lowest states are too close to rank with confidence.", "r²SCAN puts europium's filled 4f states too high, which often closes a gap, and then makes its magnetic order unreliable. In that functional the crystal's electrons nearly fill whole bands, so the real one may well be a semiconductor."]}, "run_times": {"this_property": ["r²SCAN single point with electric field gradients, 2 runs (8 atoms, spin-polarised): 98 s (1,210 k-points) and 2.6 min (2,352 k-points) on 16 vCPUs (Intel Xeon)."]}}